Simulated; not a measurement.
{"formula": "ZrNiSn", "space_group": "F-43m", "property": "lattice thermal conductivity", "of": {"temperature_K": 600}, "method": {"name": "the phonons' Boltzmann equation with three-phonon, four-phonon and isotope scattering, and wave-like tunnelling between branches, on forces from r²SCAN", "program": "The DFT code, phono3py 4.13 and FourPhonon 1.3, with our own scripts for the force constants", "known_error": "In our test of r²SCAN near 300 K on 44 crystals that are bonded in three dimensions, it lay typically 13% above single crystals' measured values and 50% above polycrystals', and one in ten was off by a factor of 2."}, "notes": ["The crystal is taken as perfectly ordered, and any mixing of its elements on one kind of site, as in a solid solution, would usually lower the conductivity, and greatly if their masses differ widely.", "The conductivity is a mean over directions, for the perfect lattice as it is at 0 K, whether or not that survives to this temperature.", "The force constants were fitted to the forces in 78 randomly displaced supercells, with Born charges found by perturbation theory with r²SCAN.", "The strongest bonds set the cubic forces' share, which says little of a loosely held atom.", "The carriers' medians are weighted by the heat that each mode carries, and that of the free path needn't be the product of the other two. These medians follow whichever modes still carry the heat, so more scattering can raise them.", "Branches are counted from the lowest at each wavevector.", "The phonons' mesh has 4,913 wavevectors, and a listed mode's share of the heat is that of all its equivalent wavevectors together. The modes nearest Γ also stand for the longer waves that the mesh misses, so their shares, and those of the lowest frequencies, depend on the mesh.", "Tunnelling between branches is in the conductivity, and is left out of the shares of the heat and of the medians.", "The grains' walls are taken to scatter every phonon.", "Wavevectors q are in the reciprocal axes of the conventional cell.", "The values leave out spin–orbit coupling.", "The remaining notes are on the crystal's structure and ground state.", "In an intermetallic compound, boride, carbide or silicide of a transition metal, the gap in r²SCAN can be too wide as well as too narrow."], "caution": "The crystal's structure or ground state is in some doubt; see the notes after the results.", "structure": {"cell": {"a": 6.114}, "sites": [["Zr", "4a", 0, 0, 0], ["Ni", "4c", 0.25, 0.25, 0.25], ["Sn", "4b", 0.5, 0.5, 0.5]], "relaxed_in": "r²SCAN", "starting_structure": "a calculated one from the Materials Project"}, "values": {"conductivity_W_per_m_K": 8.9, "isotopically_pure_conductivity_W_per_m_K": 9.3, "conductivity_in_100_nm_grains_W_per_m_K": 6.7, "frequency_below_which_heat_is_carried_in_100_nm_grains_cm-1": {"50%": 107, "90%": 179}, "percent_of_heat_by_the_lowest_three_branches_in_100_nm_grains": 78, "lattice_thermal_diffusivity_mm2_per_s": 4.1, "isochoric_heat_capacity_MJ_per_m3_K": 2.14, "heat_carriers": {"median_free_path_nm": 22, "median_speed_km_per_s": 2.8, "median_lifetime_ps": 6.8, "percent_of_heat_capacity_that_carries_half_the_heat": 3.8}, "frequency_below_which_heat_is_carried_cm-1": {"50%": 94, "90%": 175}, "percent_of_heat_by_frequency_cm-1": {"0 to 20": 5, "20 to 40": 11, "40 to 60": 12, "60 to 80": 14, "80 to 100": 13, "100 to 120": 12, "120 to 140": 12, "140 to 160": 4, "160 to 180": 10, "180 to 200": 6, "over 200": 2}, "percent_of_heat_by_branch": {"1": 21, "2": 25, "3": 36, "4": 10, "5": 4, "6": 3, "7 to 9": 1}, "modes_that_carry_the_most_heat": [{"branch": 3, "at": "q = (1/17, 1/17, 1/17)", "equivalent_wavevectors": 8, "frequency_cm-1": 30, "speed_km_per_s": 5.4, "lifetime_ps": 63, "percent_of_heat": 4.4}, {"branch": 3, "at": "q = (3/17, 1/17, 1/17)", "equivalent_wavevectors": 24, "frequency_cm-1": 59, "speed_km_per_s": 5.4, "lifetime_ps": 16, "percent_of_heat": 2.4}, {"branch": 3, "at": "q = (2/17, 0, 0)", "equivalent_wavevectors": 6, "frequency_cm-1": 37, "speed_km_per_s": 5.6, "lifetime_ps": 30, "percent_of_heat": 1.6}, {"branch": 1, "at": "q = (1/17, 1/17, 1/17)", "equivalent_wavevectors": 8, "frequency_cm-1": 18, "speed_km_per_s": 3.3, "lifetime_ps": 61, "percent_of_heat": 1.6}, {"branch": 2, "at": "q = (1/17, 1/17, 1/17)", "equivalent_wavevectors": 8, "frequency_cm-1": 18, "speed_km_per_s": 3.3, "lifetime_ps": 61, "percent_of_heat": 1.6}, {"branch": 3, "at": "q = (2/17, 2/17, 0)", "equivalent_wavevectors": 12, "frequency_cm-1": 49, "speed_km_per_s": 5.3, "lifetime_ps": 20, "percent_of_heat": 1.6}, {"branch": 3, "at": "q = (3/17, 3/17, 1/17)", "equivalent_wavevectors": 24, "frequency_cm-1": 74, "speed_km_per_s": 5.0, "lifetime_ps": 13, "percent_of_heat": 1.5}, {"branch": 3, "at": "q = (4/17, 2/17, 0)", "equivalent_wavevectors": 24, "frequency_cm-1": 78, "speed_km_per_s": 5.1, "lifetime_ps": 11, "percent_of_heat": 1.4}], "heat_capacity_weighted_anharmonic_linewidth_percent_of_frequency": 1.2, "cubic_forces_at_classical_thermal_displacements_percent_of_harmonic": 18, "four_phonon_percent_of_heat_carrying_phonons_scattering": 9, "tunnelling_percent_of_conductivity": 2}, "measured": ["The measured thermal conductivity of the lattice is 18 W/(m K), at room temperature, on a single crystal (quoted by Gandi and Schwingenschlögl, Physical Chemistry Chemical Physics, 2016).", "Defects scatter too, so a real sample's value tends to lie below a perfect crystal's."], "ground_state": {"method": "r²SCAN", "program": "dft", "energy_above_hull_meV_per_atom": 0, "magnetic_order": "none"}, "notes_on_the_results": {"notes": ["The conductivity would be 12% higher without four-phonon scattering, and 2% lower in the relaxation-time approximation.", "Our own correction for the longest sound waves, which phono3py's mesh samples poorly, gives 6% of the conductivity.", "By the fitted force constants, the lowest optical mode at Γ is 196 cm⁻¹, with 55% of its kinetic energy on Sn and 35% on Zr; and the lowest mode of the waves that double the cell, at X, is 97 cm⁻¹, moving the atoms mostly along the wavevector, with 58% of its kinetic energy on Sn and 42% on Zr.", "A separate calculation of its harmonic spectrum, by frozen waves, found no imaginary mode at its own wavevectors.", "The remaining notes are on the crystal's structure and ground state.", "Learned potentials relaxed some other structures of this formula and put them higher, and DFT didn't calculate them, so one may still be lower."]}, "run_times": {"this_property": ["Drawing of randomly displaced supercells: 2 s on 4 vCPUs (Intel Xeon).", "r²SCAN single point, 76 runs: from 13 s (18 atoms, 24 k-points) to 2.3 min (27 atoms, 18 k-points) on 4 vCPUs, summing to 34 min.", "r²SCAN single point, 6 runs (30 atoms): from 13 s (3×3×3 k-mesh) to 22 s (36 k-points) on 16 vCPUs (AMD EPYC), summing to 1.7 min.", "r²SCAN DFPT permittivity and Born charges with their ground state (3 atoms, 7×7×7 k-mesh, further k-points of its own for the field's response): 9 s on 4 vCPUs (Intel Xeon Platinum 8488C).", "phono3py and FourPhonon, phonon Boltzmann transport with three-phonon scattering and randomly sampled four-phonon processes, after a fit of force constants to given forces (3 atoms, 4,913 three-phonon q-points): 84 s on 16 vCPUs (Intel Xeon).", "Together these used 3.1 vCPU-hours."]}}